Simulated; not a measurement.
{"subject": "Diffusion of one Pb adatom on bare GaAs(110)", "series": ["Adatoms on bare GaAs(110), in which the adatom changes", "Pb adatoms on bare faces of compounds and semiconductors, in which the substrate changes"], "substrate": "The cell has Ga₃₀As₃₀ and one adatom, in 11.98 × 11.30 Å at 90°, and is 24.0 Å high. The slab was cut from the bulk crystal, with 5 atomic layers and a bare, relaxed back. The lowest 2 are held. Its lattice constants are r²SCAN+rVV10's. The clean slab was relaxed in each semilocal method, also from one random shake, which found nothing lower by over 0.02 eV.", "method": {"r²SCAN+rVV10": "Plane-wave PAW in the DFT code, with a cutoff of 450 eV (the middle of a smooth one), 2 × 2 k-points shifted off Γ, Gaussian smearing of 0.01 eV extrapolated to zero, and a dipole correction. Spin is collinear, with a free moment. Each site and saddle is converged to 0.03 eV/Å on DFT's own forces, and each saddle's DFT curvature along its path is negative or nearly zero, unless a doubt says otherwise. Forces had an SCF tolerance of 1e-6 eV an atom, which is looser than the default. Each energy had the default, and the program's search for lower electronic states.", "rev-vdW-DF2": "Converged in the same way in the same cell, with a cutoff of 420 eV. Its points began at r²SCAN+rVV10's, and it had no search of its own for other sites or paths.", "PBEsol": "Converged in the same way in the same cell, with a cutoff of 420 eV. r²SCAN+rVV10's points didn't give its barriers, so it had a search of its own, from those paths.", "HSE06+D3(BJ)": "Single points on r²SCAN+rVV10's structures, at 420 eV, with the search for lower electronic states. D3 has its published weights, under which its coefficients can jump along a path, so the barriers are HSE06's without it. Only each route's highest saddle was repeated.", "search": "The learned potential PET-MAD-S v1.6.0 and then PET-OMAD-S v1.0.0, corrected to this case's 51 r²SCAN+rVV10 points, proposed the structures. From 16 unlike places it found 3 sites and traced 4 paths between sites. Exchange with the surface's atoms isn't covered. Every energy here is DFT's, but which sites a saddle joins, and the stability of each point in other directions, rest on that corrected potential. One more round let routes stop at minima beneath the surface that lie above the lowest site, and gave no clearly lower route on the corrected potential.", "left_out": "The energies have no zero-point or thermal part, and no spin–orbit coupling. The cell is neutral, and the surface has no defects but those named."}, "known_errors": ["Against 87 measured barriers on flat faces, mostly of metals, r²SCAN+rVV10's median error is 26% (0.08 eV), more often too high than too low, which misses our mark of 20%. Between cases that share an adatom or a substrate and differ by over 0.1 eV, it has the right order in 169 of 186 pairs, with a mean error of 47% of the mean difference. The measurements have errors too, and those of different laboratories sometimes differ severalfold. Only 9 of them aren't on metals (Ge(001), Si(001), TiO2(110), graphene), and there the median error is 31% (0.09 eV), or 26% in PBEsol.", "Against 26 measured adsorption energies of metal atoms, nearly all on metals, r²SCAN+rVV10's median error is 26% (0.53 eV; always guessing the measured median gives 15%), and it binds too strongly in 21. That misses our mark of 10%.", "A harder search from other starts, begun on another potential, was made for 19 random cases of this sort (4 slower ones, on the less symmetric faces above all, had not ended, and may do worse). It changed 1 of 18 barriers by over 0.03 eV (+0.12 eV), and 3 more had a value in only one of the searches. Rearranged structures are only met by chance, and it met one over 0.1 eV below the usual search's lowest in 4 of those cases. In one its lowest site was 0.1 eV (3%) lower.", "Thicker or wider slabs of this sort weren't tried with an adatom."], "meanings": "An adsorption energy is from the clean slab and the free atom, and is negative where the atom binds. A barrier for hopping is the highest saddle on the lowest route that was found from the adatom's lowest site to a copy of it, less that site's energy. A structure counts as rearranged, and not as a site, if an atom of the slab has left its place, or if the adatom lies over 2 Å below where it would touch the slab from above (by covalent radii).", "doubts": ["Some of these results are doubtful; see the notes after them."], "energies_eV": {"barrier for hopping, in the easiest direction": {"r²SCAN+rVV10": 0.358, "rev-vdW-DF2": 0.32, "PBEsol": 0.417, "HSE06": 0.278}, "barrier for hopping, in any other direction": {"r²SCAN+rVV10": 0.982, "rev-vdW-DF2": 0.923, "PBEsol": 0.999, "HSE06": 0.964}, "adsorption energy": {"r²SCAN+rVV10": -2.533, "rev-vdW-DF2": -2.602, "PBEsol": -2.767, "HSE06+D3(BJ)": -2.675}}, "agreement_between_methods": ["The barrier for hopping spans 0.139 eV among these 4 methods, or 40% of their mean size.", "The adsorption energy spans 0.234 eV among these 4 methods, or 9% of their mean size.", "They agree on the sign of each energy that more than one of them gives."], "rates_per_second": {"about": "At 25, 100, 250 and 400 °C, for crossing one copy of that saddle from the site that its barrier counts from, by transition-state theory with no tunnelling or recrossing. Every method takes r²SCAN+rVV10's prefactors, which treat the adatom alone, on a held slab, as a quantum harmonic oscillator. The prefactors haven't been checked against measurements, and an error of 0.1 eV in a barrier changes a rate 49-fold at 25 °C and 5.6-fold at 400 °C.", "hopping, in the easiest direction": {"prefactor": "1.4e12, 1.4e12, 1.4e12, 1.4e12 (from vibrations of 1.7, 1.8 and 2.3 THz at the site, and 2.0 and 2.5 THz across the saddle)", "r²SCAN+rVV10": "1.2e6, 2.0e7, 4.8e8, 2.8e9", "rev-vdW-DF2": "5.3e6, 6.5e7, 1.1e9, 5.5e9", "PBEsol": "1.2e5, 3.2e6, 1.3e8, 1.0e9", "HSE06": "2.7e7, 2.4e8, 2.8e9, 1.1e10", "fastest_over_slowest": "2.2e2, 75, 22, 11"}, "hopping, in any other direction": {"prefactor": "1.5e12, 1.5e12, 1.5e12, 1.5e12 (from vibrations of 1.7, 1.8 and 2.3 THz at the site, and 1.8 and 2.5 THz across the saddle)", "r²SCAN+rVV10": "3.8e-5, 8.3e-2, 5.3e2, 6.7e4", "rev-vdW-DF2": "3.8e-4, 5.2e-1, 1.9e3, 1.9e5", "PBEsol": "2.0e-5, 4.9e-2, 3.6e2, 5.0e4", "HSE06": "7.7e-5, 1.5e-1, 7.8e2, 9.2e4", "fastest_over_slowest": "19, 11, 5.4, 3.7"}}, "routes_in_r²SCAN+rVV10": {"barrier for hopping, in the easiest direction": "The route runs along the [1-10] chains. On the corrected potential the route has 2 moves, of 2.4 and 2.4 Å, and advances by (4.0, 0.0) Å.", "barrier for hopping, in any other direction": "The route runs across the [1-10] chains. On the corrected potential the route has 3 moves, of 3.3, 1.9 and 2.4 Å, and advances by (0.0, 5.6) Å."}, "sites_and_saddles_in_r²SCAN+rVV10": {"lowest site": {"nearest_neighbours_A": "2 Ga at 2.89, 1 As at 3.03, 1 As at 3.10", "height_over_the_clean_slab's_outermost_atom_A": 1.09, "most_displaced_atom_of_the_slab": "Ga, by 0.36 Å", "adatom's_Bader_charge_e": 0.39, "adatom's_Hirshfeld_moment_muB": 0.0, "highest_filled_and_lowest_empty_level_at_the_sampled_k_points_from_the_vacuum_eV": {"r²SCAN+rVV10": [-4.88, -3.74], "HSE06+D3(BJ)": [-4.97, -3.52]}, "atoms_around_the_adatom_A": "Pb 0.00 0.00 0.00; Ga 2.01 1.48 -1.45; Ga -2.01 1.48 -1.46; As 0.00 -2.78 -1.22; As 0.00 2.89 -1.12; Ga 0.00 -1.53 -3.38; As 2.00 -0.11 -3.33; As -2.00 -0.11 -3.33"}, "saddle of the hop in the easiest direction": {"energy_over_the_lowest_site_eV": 0.358, "nearest_neighbours_A": "1 Ga at 2.77, 1 As at 2.92", "height_over_the_clean_slab's_outermost_atom_A": 1.59, "most_displaced_atom_of_the_slab": "Ga, by 0.65 Å", "adatom's_Bader_charge_e": 0.45, "adatom's_Hirshfeld_moment_muB": 0.0, "highest_filled_and_lowest_empty_level_at_the_sampled_k_points_from_the_vacuum_eV": {"r²SCAN+rVV10": [-4.75, -3.82], "HSE06+D3(BJ)": [-4.88, -3.6]}, "adatom's_rough_share_of_the_motion_along_the_path": 0.93, "atoms_around_the_adatom_A": "Pb 0.00 0.00 0.00; Ga 1.04 1.80 -1.83; As -0.89 -2.15 -1.77; As -0.94 3.37 -1.53; As 3.03 -2.11 -1.60; As 1.06 0.53 -3.90; Ga -0.91 -0.88 -3.91"}, "saddle of the hop in another direction": {"energy_over_the_lowest_site_eV": 0.982, "nearest_neighbours_A": "2 As at 2.86, 1 Ga at 3.03", "height_over_the_clean_slab's_outermost_atom_A": 1.71, "most_displaced_atom_of_the_slab": "Ga, by 0.51 Å", "adatom's_Bader_charge_e": 0.43, "adatom's_Hirshfeld_moment_muB": 0.35, "highest_filled_and_lowest_empty_level_at_the_sampled_k_points_from_the_vacuum_eV": {"r²SCAN+rVV10": [-4.24, -3.51], "HSE06+D3(BJ)": [-4.26, -3.35]}, "adatom's_rough_share_of_the_motion_along_the_path": 0.7, "atoms_around_the_adatom_A": "Pb 0.00 0.00 0.00; As 1.97 -0.78 -1.92; As -1.97 -0.78 -1.92; Ga 0.00 -2.26 -2.02; Ga 0.00 3.60 -2.24; As 0.00 1.91 -3.96"}, "other site 1": {"energy_over_the_lowest_site_eV": 0.025, "nearest_neighbours_A": "1 Ga at 2.86, 1 As at 3.00, 1 As at 3.01", "height_over_the_clean_slab's_outermost_atom_A": 1.55, "most_displaced_atom_of_the_slab": "Ga, by 0.76 Å", "adatom's_Bader_charge_e": 0.47, "adatom's_Hirshfeld_moment_muB": 0.0, "highest_filled_and_lowest_empty_level_at_the_sampled_k_points_from_the_vacuum_eV": {"r²SCAN+rVV10": [-4.79, -3.54]}, "atoms_around_the_adatom_A": "Pb 0.00 0.00 0.00; Ga 0.00 2.31 -1.68; As 1.92 -1.60 -1.68; As -1.92 -1.60 -1.68; Ga 0.00 -2.91 -2.30; As 0.00 1.11 -3.83"}}, "in_the_other_searches": {"PBEsol": {"lowest site": {"nearest_neighbours_A": "2 Ga at 2.88, 1 As at 3.00, 1 As at 3.09", "size_of_the_adatom's_moment_muB": 0.0}, "saddle of the easiest hop": {"nearest_neighbours_A": "1 Ga at 2.76, 1 As at 2.89", "size_of_the_adatom's_moment_muB": 0.0}}}, "clean_surface": {"band_edges_on_a_Γ_centred_2x2_mesh_from_the_vacuum_eV": {"r²SCAN+rVV10": [-5.17, -4.16], "HSE06+D3(BJ)": [-5.33, -4.0]}, "the_same_at_the_k_points_of_the_adatom's_runs,_which_can_miss_the_edges": {"r²SCAN+rVV10": [-5.54, -3.85], "HSE06+D3(BJ)": [-5.7, -3.67]}}, "free_atom": {"moment_muB": {"r²SCAN+rVV10": 2.0, "rev-vdW-DF2": 2.0, "PBEsol": 2.0, "HSE06+D3(BJ)": 2.0}, "has_fractional_occupations_in": ["rev-vdW-DF2", "PBEsol"]}, "notes_on_the_results": {"doubts": ["The search in PBEsol ended with a site or path that DFT hadn't converged and that might change a barrier."]}, "run_times": ["r²SCAN+rVV10 relaxation of a clean slab (60 atoms): 88 s on 16 vCPUs (AMD EPYC).", "search for sites and paths on the learned potential PET-MAD-S v1.6.0 (61 atoms): 113 s on 8 vCPUs (Intel Xeon).", "r²SCAN+rVV10 single points that steer the search in the DFT code, 11 runs (61 atoms): 14 to 41 s each on one H100.", "search for sites and paths on the learned potential PET-OMAD-S v1.0.0, corrected to the DFT points so far, 11 runs (61 atoms): 104 to 388 s each on 8 vCPUs (AMD EPYC, Intel Xeon).", "r²SCAN+rVV10 points that settle a minimum, and its search for lower states, in the DFT code, 2 runs (61 atoms): 28 to 53 s each on one H100.", "r²SCAN+rVV10 points that settle a saddle, and its search for lower states, in the DFT code, 4 runs (61 atoms): 33 to 175 s each on one H100.", "r²SCAN+rVV10 single point of a clean slab, with the search for lower states, in the DFT code (60 atoms): 107 s on 16 vCPUs (AMD EPYC).", "r²SCAN+rVV10 states of a free atom in the DFT code (1 atoms): 122 s on 8 vCPUs (AMD EPYC).", "r²SCAN+rVV10 single point of a clean slab, for its band edges, in the DFT code (60 atoms): 7 s on one H200.", "r²SCAN+rVV10 single points for the adatom's vibrations in the DFT code, 3 runs (61 atoms): 18 to 26 s each on one H100.", "rev-vdW-DF2 relaxation of a clean slab, 2 runs (60 atoms): 38 to 86 s each on 16 vCPUs (AMD EPYC, Intel Xeon).", "rev-vdW-DF2 single point of a clean slab, with the search for lower states, in the DFT code (60 atoms): 60 s on 16 vCPUs (AMD EPYC).", "rev-vdW-DF2 states of a free atom in the DFT code (1 atoms): 44 s on 8 vCPUs (AMD EPYC).", "rev-vdW-DF2 points that settle a minimum, and its search for lower states, in the DFT code, 2 runs (61 atoms): 26 to 42 s each on one H100.", "rev-vdW-DF2 points that settle a saddle, and its search for lower states, in the DFT code, 3 runs (61 atoms): 29 to 46 s each on one H100.", "PBEsol relaxation of a clean slab, 2 runs (60 atoms): 19 to 67 s each on 16 vCPUs (AMD EPYC, Intel Xeon).", "PBEsol single point of a clean slab, with the search for lower states, in the DFT code (60 atoms): 86 s on 16 vCPUs (Intel Xeon).", "PBEsol states of a free atom in the DFT code (1 atoms): 67 s on 8 vCPUs (AMD EPYC).", "PBEsol points that settle a minimum, and its search for lower states, in the DFT code, 3 runs (61 atoms): 24 to 86 s each on one H100.", "PBEsol points that settle a saddle, and its search for lower states, in the DFT code, 6 runs (61 atoms): 25 to 94 s each on one H100.", "PBEsol single points that steer the search in the DFT code, 7 runs (61 atoms): 13 to 19 s each on one H100.", "HSE06+D3(BJ) single point of a clean slab, with the search for lower states, in the DFT code (60 atoms): 33 s on one H200.", "HSE06+D3(BJ) states of a free atom in the DFT code (1 atoms): 391 s on 8 vCPUs (Intel Xeon).", "HSE06+D3(BJ) single point of a clean slab, for its band edges, in the DFT code (60 atoms): 12 s on one H200.", "HSE06+D3(BJ) single points, with the search for lower states, in the DFT code (61 atoms): 93 s on one H100."]}